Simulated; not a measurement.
{"title": "Selective deposition: MoO₂Cl₂ [dichlorodioxomolybdenum] on a layer of the inhibitor SiMe₃(NMe₂) [(dimethylamino)trimethylsilane] on bare WC(0001), ending in W", "layer": {"each_molecule_binds_by": "SiMe₃(NMe₂) → SiC₄H₁₂N* + CH₃*", "molecules_in_the_full_cell": 1, "molecules_per_nm2": 1.1, "note": "The layer is taken as given here, whether or not it would form and last at a process's temperature."}, "notation": "A star marks what is bound to the surface, and an inhibitor's group is written as its formula in square brackets.", "series": [{"series": "Selective deposition: MoO₂Cl₂ [dichlorodioxomolybdenum] on a layer of SiMe₃(NMe₂) [(dimethylamino)trimethylsilane] on each surface", "what_changes": "the surface"}, {"series": "Selective deposition: each precursor on a layer of SiMe₃(NMe₂) [(dimethylamino)trimethylsilane] on bare WC(0001), ending in W", "what_changes": "the precursor"}, {"series": "Selective deposition: MoO₂Cl₂ [dichlorodioxomolybdenum] on a layer of each inhibitor on bare WC(0001), ending in W", "what_changes": "the inhibitor"}], "method": {"slab": "The slab was cut from the bulk crystal, with 7 atomic layers, and W outermost on both sides. The lowest 3 are held at the bulk's places. Learned potentials proposed the layer's packing. For this record DFT relaxed all but the 36 held atoms of the slab's 106 (W₄₈SiC₄₁H₁₅N), in a periodic cell of 10.07 by 10.07 Å at 120° (0.88 nm²) that is 25 Å high.", "dft": "Plane-wave PAW DFT, with a cutoff of 540 eV (around which the plane waves fade out), a 2×2 mesh of k-points shifted from Γ by 0.5 and 0.5 of a step, Gaussian smearing of 0.2 eV and a dipole correction. Each gas is one molecule in a box, at the same cutoff. Structures were converged on r²SCAN+rVV10's own forces, to 0.05 eV/Å, or at worst 0.1, unless a doubt says otherwise, by our optimiser, in which a learned potential only chooses the next point. Each energy is then a single point with a search for lower electronic states, magnetic ones included. The values in optB88-vdW and rev-vdW-DF2 are such single points on r²SCAN+rVV10's structures, and not those methods' own minima or saddles.", "search": "The structures were proposed by the potential PET-MAD (PET-MAD-S 1.6, learned from r²SCAN without spin), with D3(BJ) added. For binding, the whole precursor was dropped on the layer from up to 32 starts, and the lowest were briefly annealed with the layer. A reaction's own start counts as bound too, unless the potential's way in to it has a hump that would hinder it. A lower start behind such a hump is noted, or listed as a reaction if it binds by over 1.8 eV. Each search's energies count from the lowest, in DFT, of a few forms of the layer alone, among them any lower one that it had itself made. These reactions were searched, unless a note says otherwise: the sort that is fastest on the clean face and up to two others, at the roomiest places that the layer leaves, and the likeliest of a few sorts of attack on the inhibitor. For each, the precursor was lowered into the layer from up to 32 starts, held with its bonds half made, and annealed. The lowest structures were climbed to saddles, or scanned along those bonds. Where the top was low, the precursor was also drawn back out by stages, to look for a higher point on its way in. DFT then converged the best path's top and its products, but didn't follow the path between them. A saddle has a negative curvature in DFT along the reacting bonds, and may have soft unstable motions besides. Where none was reached, the top is a structure that springs held, without the springs' energy, which can lie above or below the true saddle. Where the way in has a top too, the values are for the one whose free energy at 500 K is estimated to be higher, and each rate takes whichever is higher by its own method and temperature. A second learned potential also annealed some of the best structures, and its structure is used where DFT found that clearly lower. A lower pose or path, or another reaction altogether, may exist.", "states": "All of these are r²SCAN+rVV10's, unless a key names another method. An atom's number is its place in the cell, and a bonded neighbour is any atom within about 1.3 times the sum of the covalent radii, which at a saddle can be a mere contact. Energies count from the surface before the step, with any arriving gas far away. The dipole is the whole cell's, and is positive where its positive end is on top. The room above a site is the mean distance to the inhibitors' nearest heavy atom from points 1.5, 3 and 4.5 Å above it, each counted up to 6 Å. Positions are those of the precursor and the atoms that hold it, with the vacuum along +z.", "rates": "Rates are by transition-state theory, from each named method's energies on r²SCAN+rVV10's structures, with a value for each temperature. The spread is the range of the methods' logarithms. rev-vdW-DF2 and optB88-vdW are close kin, so their agreement shows little. Gases are ideal, with their translation, rigid rotation, symmetry number and spin. Vibrations from the clean face are r²SCAN+rVV10's harmonic ones for the same sort of state without the inhibitor, so they leave out any entropy that crowding takes. Estimated vibrations come from a rule of ours, which turns a gas's rigid motions into soft vibrations and is fitted to calculated ones, so their prefactors are only typical ones. On 919 calculated states, most of them outside that fit, it misses the free energy's thermal part by 12% on average (about 13-fold in a rate at 280 °C), and by far more with bulky ligands, so it's shifted to match a like calculated state where there is one. Every site is taken to cover 0.2 nm², to match the calculated one, to ignore its neighbours and to trap each molecule that strikes it while it's empty. Desorption follows from that by detailed balance. “At once” marks a constant over kT/h, about 10¹³ s⁻¹, where this theory fails and no spread is given. A reaction's rate is how fast an unreacted site is converted for good, if that were its only reaction. A product can fall back until its by-product leaves, or until a further step uses it up, which is assumed to take a second. Only the time that a site spends unreacted is counted, so a rate can exceed that step's. A reaction with no barrier, whose product lies below the bound molecule, is taken straight from the gas, with no wait as that molecule, so its rate is an upper limit. The rate includes the wait for a molecule, so it can't exceed the collisions, and methods that all reach that limit may still differ on the barrier. Tunnelling, other conformers and a weakly bound molecule's free gliding are left out, so the spread isn't the whole error. These are single steps on an ideal face, and not rates of growth."}, "known_errors": ["This method's transition states missed our check against measurements: r²SCAN+rVV10 put 18 of 19, mostly of small molecules on silicon and metals, lower against the gas than experiments do, and was off by 0.38 eV on average (76% of their mean size, or 3.7 decades in a rate at 250 °C), and rev-vdW-DF2 by 0.30 eV (59%). A second check judged r²SCAN+rVV10's mean errors by pass marks that we fixed beforehand. Its measurements are mostly of small molecules, and its desorptions mostly of weakly bound ones, near 200 K. The 55 free-energy barriers to desorption from metals were 22% off, mostly too high, which passes, but is no better than guessing one value for all (rev-vdW-DF2 was 30% off, mostly too low, and misses). Without Au and Ag r²SCAN+rVV10's error is 32%, which would miss. The 31 on bare oxides and graphite were 18% off, which passes (rev-vdW-DF2 was 29% off, and misses). The 20 prefactors of desorption were 1.5 decades off, mostly too high, which only just passes, but is no better than guessing one value for all. The 16 free-energy barriers to a first reaction on metals were 26% off, mostly too low, which misses (rev-vdW-DF2 was 26% off, mostly too low, and misses). The 14 free-energy barriers to a layer's decomposition on metals were 51% off, mostly too high, which misses, and is no better than guessing one value for all (rev-vdW-DF2 was 50% off, and misses). The worst was four times too high, in a perfect layer that left its fragments no free site, and 3 more layers gave no value. The 10 chances that a precursor reacts at a collision were 4.2 decades off, too high in 8, which misses, and is no better than guessing one value for all (rev-vdW-DF2 was 4.0 decades off, too high in 8, and misses). About half of those references are our estimates from the dose that saturates a face, whereas the calculation is for its best site. The 12 chances that H₂ or CH₄ reacts at a collision with a metal were 1.6 decades off, too high in 12, which passes (rev-vdW-DF2 was 1.0 decades off, too high in 10, and passes). The 43 full layers' densities were 27% off, which misses. On metals the outcome was right for 42 of 43 molecules that react on heating, and 18 of 27 that leave whole, which misses. Another 5 of its slowest cases hadn't ended. No rate was checked for a precursor of Mo, Ru or Hf, on a native oxide, or for any precursor on a layer.", "The layer is one packing in a small periodic cell, on an ideal slab, and a missing molecule repeats in every cell. A real layer has a range of gaps, and boundaries and dirt, and can spread aside to make room. A co-reactant can also change it, as by hydrolysing a silane's remaining ligands. So these numbers don't say whether a real film grows. No barrier in a layer has been checked against a measurement.", "Forty cases on layers were searched again, from another seed and with twice the effort. In r²SCAN+rVV10, 76 bound states moved by 0.06 eV on average (5% of the binding), and three were lower by 0.2 to 0.9 eV. 126 reactions' tops moved by 0.15 eV (13% of their mean distance from the gas's level): 12 were lower by 0.2 to 1.3 eV, and 14 higher by 0.2 to 1.0. So the fastest rate at 250 °C moved over a hundredfold on 17 of 75 faces. Both searches share their potentials and their rules for sites, and can miss the same path.", "Outside the rates, energies are electronic ones, extrapolated to no smearing, with no zero-point, thermal or entropy terms and no spin–orbit coupling. They hold for this slab and coverage, and the slab's size wasn't varied for this case.", "These are calculated steps on ideal slabs, and no forecast of whether or where a film grows, even where the methods agree. A rule that we built on such steps called 22 of 50 published cases of selective deposition rightly (44%), where always saying “no selectivity” gets 25."], "on_the_full_layer": {"the_layer_alone": {"room_above_the_roomiest_site_Å": 3.2, "work_function_eV": 3.35, "dipole_e_Å": 0.85}, "binding": {"value": {"quantity": "adsorption energy of the whole precursor, which is negative where it binds", "eV": {"r²SCAN+rVV10": -3.73, "optB88-vdW": -3.66, "rev-vdW-DF2": -3.52}, "agreement": "The slab's 3 methods with dispersion agree on the sign, and span 0.21 eV, or 6% of r²SCAN+rVV10's value."}, "held_by": "bonding of its O to the face's W", "shortest_distances_Å": {"its O to the face's W": 2.05}, "height_of_its_Mo_above_the_undisturbed_layer's_highest_heavy_atom_Å": -1.0, "bader_charge_of_the_bound_molecule_e": -1.87}, "reactions": [{"sort": "scission of its Mo–Cl bond", "equation": "MoO₂Cl₂ → MoO₂Cl* + Cl*", "outcome": "No barrier to the change of bonds was calculated, since in the learned potential this path's top lay over 0.4 eV under the gas, and the precursor didn't stay whole at its start.", "values": [{"quantity": "reaction energy with all the products on the surface, from the layer and the gas apart", "eV": {"r²SCAN+rVV10": -4.39, "optB88-vdW": -4.4, "rev-vdW-DF2": -4.27}, "agreement": "The slab's 3 methods with dispersion agree on the sign, and span 0.13 eV, or 3% of r²SCAN+rVV10's value."}], "states": [{"state": "the products on the surface", "energy_eV": -4.39, "lengths_Å": {"Mo107–Cl110": 3.19, "Cl110–W73": 3.89}, "height_of_its_Mo_above_the_undisturbed_layer's_highest_heavy_atom_Å": -1.1, "bonded_neighbours_Å": {"W73": "C70 2.14, C71 2.17, C61 2.18, Si85 2.61", "Mo107": "O108 1.81, O109 1.82, Cl111 2.33, W76 2.56", "Cl110": "W77 2.44"}, "bader_charges_e": {"W73": 0.8, "Mo107": 1.47, "Cl110": -0.66}, "work_function_eV": 4.42, "dipole_e_Å": 0.33}], "positions_Å": {"the products on the surface": "C61 -0.80 4.39 13.07; C70 -3.38 2.91 13.11; C71 -3.37 5.81 13.12; W73 -2.49 4.34 14.44; W76 -0.05 2.87 14.45; W77 -0.04 5.81 14.53; W78 2.52 1.41 14.54; W79 2.53 4.38 14.54; Si85 -3.99 4.37 16.58; Mo107 1.26 2.88 16.65; O108 2.46 4.24 16.53; O109 2.38 1.44 16.56; Cl110 0.05 5.81 16.98; Cl111 -0.10 2.12 18.38"}}, {"sort": "the reaction of a pose as DFT relaxed it", "equation": "MoO₂Cl₂ → its products* (Mo–Cl parted)", "outcome": "A pose that the learned potential had reached from the gas, with springs keeping the precursor whole, reacted as DFT relaxed it. No barrier before that pose was searched for.", "values": [{"quantity": "reaction energy with all the products on the surface, from the layer and the gas apart", "eV": {"r²SCAN+rVV10": -4.02, "optB88-vdW": -3.95, "rev-vdW-DF2": -3.86}, "agreement": "The slab's 3 methods with dispersion agree on the sign, and span 0.16 eV, or 4% of r²SCAN+rVV10's value."}], "states": [{"state": "the products on the surface", "energy_eV": -4.02, "height_of_its_Mo_above_the_undisturbed_layer's_highest_heavy_atom_Å": -1.1, "bonded_neighbours_Å": {"Mo107": "O108 1.79, O109 1.83, Cl111 2.35, Cl110 2.83, W76 2.57"}, "bader_charges_e": {"Mo107": 1.55}, "work_function_eV": 4.3, "dipole_e_Å": 0.39}]}], "not_searched": ["No further reaction was searched, since in the learned potential the precursor reacts freely with the face itself."], "note_on_the_rates": "The bound precursor hardly leaves at these temperatures, so its metal is taken up however slowly it then reacts.", "rates": {"celsius": [250, 400, 550], "gas_pressure_Pa": 10, "log10_collisions_with_a_site_per_second": [4.2, 4.2, 4.1], "the_whole_molecule": {"vibrations": "estimated", "entropy_of_adsorption_J_per_mol_K_at_400_C_and_1_bar": -200, "desorption": {"log10_prefactor_per_second_at_400_C": 18.4, "arrhenius_activation_energy_eV_at_400_C": {"r²SCAN+rVV10": 3.6, "rev-vdW-DF2": 3.39, "optB88-vdW": 3.53}, "log10_rate_constant_per_second": {"r²SCAN+rVV10": [-16.3, -8.5, -3.6], "rev-vdW-DF2": [-14.3, -7.0, -2.4], "optB88-vdW": [-15.6, -8.0, -3.2], "spread": [2.0, 1.5, 1.2]}}, "log10_share_of_sites_taken_if_it_did_not_react": {"r²SCAN+rVV10": [0.0, 0.0, 0.0], "rev-vdW-DF2": [0.0, 0.0, 0.0], "optB88-vdW": [0.0, 0.0, 0.0], "spread": [0.0, 0.0, 0.0]}}, "reactions": [{"equation": "MoO₂Cl₂ → MoO₂Cl* + Cl*", "note": "No barrier was found on the path to its product, so its rate is an upper limit.", "vibrations": "from the clean face and estimated", "log10_chance_that_a_colliding_molecule_reacts_before_it_leaves": {"r²SCAN+rVV10": [0.0, 0.0, 0.0], "rev-vdW-DF2": [0.0, 0.0, 0.0], "optB88-vdW": [0.0, 0.0, 0.0], "spread": [0.0, 0.0, 0.0]}, "log10_rate_per_site_per_second_if_it_were_the_only_reaction": {"r²SCAN+rVV10": [4.2, 4.2, 4.1], "rev-vdW-DF2": [4.2, 4.2, 4.1], "optB88-vdW": [4.2, 4.2, 4.1], "spread": [0.0, 0.0, 0.0]}}, {"equation": "MoO₂Cl₂ → its products* (Mo–Cl parted)", "note": "No barrier was found on the path to its product, so its rate is an upper limit.", "vibrations": "estimated", "log10_rate_per_site_per_second_if_it_were_the_only_reaction": {"r²SCAN+rVV10": [4.2, 4.2, 4.1], "rev-vdW-DF2": [4.2, 4.2, 4.1], "optB88-vdW": [4.2, 4.2, 4.1], "spread": [0.0, 0.0, 0.0]}}]}}, "run_times": ["annealing of the layer with the learned potential PET-MAD and D3(BJ) (106 atoms): 341 s on 16 vCPUs (AMD EPYC).", "search for the precursor's poses on the layer with the learned potential PET-MAD and D3(BJ) (111 atoms): 499 s on 16 vCPUs (AMD EPYC).", "search for the precursor's reaction in the layer with the learned potential PET-MAD and D3(BJ) (111 atoms): 1,192 s on 16 vCPUs (AMD EPYC).", "r²SCAN+rVV10 relaxation of a molecule in the DFT code, with the learned potential PET-MAD choosing the steps (5 atoms): 22 s on 8 vCPUs (AMD EPYC).", "r²SCAN+rVV10 single point of a molecule in the DFT code, with a search for lower electronic states (5 atoms): 33 s on 8 vCPUs (AMD EPYC).", "r²SCAN+rVV10 relaxation, with the learned potential PET-MAD choosing the steps, 5 runs (106 to 111 atoms): 60 to 358 s each on 16 vCPUs (AMD EPYC, Intel Xeon).", "anneals by molecular dynamics, and relaxations with a learned potential, and not DFT (111 atoms): 71 s on one shared H100.", "r²SCAN+rVV10 single point, with a search for lower electronic states, 4 runs (106 to 111 atoms): 401 to 1,406 s each on 16 vCPUs (AMD EPYC, Intel Xeon).", "rev-vdW-DF2 single point, with a search for lower electronic states, 4 runs (106 to 111 atoms): 165 to 663 s each on 16 vCPUs (AMD EPYC, Intel Xeon).", "optB88-vdW single point, with a search for lower electronic states, 4 runs (106 to 111 atoms): 205 to 256 s each on 16 vCPUs (AMD EPYC, Intel Xeon).", "rev-vdW-DF2 single point of a molecule in the DFT code, with a search for lower electronic states (5 atoms): 16 s on 8 vCPUs (AMD EPYC).", "optB88-vdW single point of a molecule in the DFT code, with a search for lower electronic states (5 atoms): 15 s on 8 vCPUs (AMD EPYC)."]}